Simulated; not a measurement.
{"formula": "TlRhNpSe3", "space_group": "Cmcm", "property": "electric field gradients and quadrupole couplings", "method": {"name": "r²SCAN+rVV10", "program": "dft", "known_error": "These runs use the DFT code's usual PAW data, as the ground state did."}, "notes": ["The gradients are for atoms at rest. Vzz is the tensor's principal value of largest size. A site's number counts its element's sites in the structure's order.", "Spin–orbit coupling is left out, which can move the gradients at and beside Tl and Np. In our tests it moved some heavy elements' by next to nothing, and Bi's in Bi₂Se₃ by over half.", "We haven't compared a gradient at Tl with measurement, so the known error doesn't cover it.", "The gradients are those of the magnetic state, whose order, uneven filling of the orbitals or slight distortion can give a site a gradient or an asymmetry that the structure's symmetry forbids. Where it makes a site's atoms differ, the largest is given.", "The remaining notes are on the crystal's structure and ground state.", "A partly filled 5f shell has several states in r²SCAN, and a calculation can end in one that is up to 0.1 eV per atom above the lowest, with another gap and another ranking of the magnetic orders.", "The ground state's moments on neptunium are the spins alone, without the orbital moments that spin–orbit coupling brings. The real moments on neptunium, and their order, may be quite different, or they may vanish.", "r²SCAN puts the filled 5f levels of neptunium too high and the empty ones too low, which can close a gap.", "r²SCAN+rVV10 can give a metal moments that are too large, or that the real one lacks, and can choose the wrong order."], "caution": "Some of these results are doubtful; see the notes after them.", "values": {"sites": {"Tl": {"Vzz_1e21_V_per_m2": -10.3, "asymmetry": 0.45}, "Rh": {"Vzz_1e21_V_per_m2": 9.13, "asymmetry": 0.76, "Vzz_axis": "along a"}, "Np": {"Vzz_1e21_V_per_m2": null}, "Se1": {"Vzz_1e21_V_per_m2": -26.2, "asymmetry": 0.33}, "Se2": {"Vzz_1e21_V_per_m2": 15.8, "asymmetry": 0.17}}}, "structure": {"cell": {"a": 3.912, "b": 13.996, "c": 10.941}, "sites": [["Tl", "4c", 0, 0.2513, 0.25], ["Rh", "4c", 0, 0.5623, 0.25], ["Np", "4a", 0, 0, 0], ["Se", "4c", 0, 0.9557, 0.25], ["Se", "8f", 0, 0.3592, 0.5448]], "relaxed_in": "r²SCAN+rVV10", "starting_structure": "a calculated one from the Alexandria database"}, "ground_state": {"method": "r²SCAN+rVV10", "program": "dft", "energy_above_hull_meV_per_atom": 125, "magnetic_order": "antiferromagnetic"}, "notes_on_the_results": {"notes": ["In 10²¹ V/m², Vzz comes out as +5.28 (asymmetry 0.94) at Np. That isn't given as a value, since the f shell may be partly filled, and this calculation can't be relied on for which of its orbitals are filled.", "At Tl, Se1 and Se2, a coarser mesh of k-points may change the gradient by up to a quarter, or by 0.04 × 10²¹ V/m² where it is small.", "Where the asymmetry is near 1, Vzz's sign and axis say little."]}, "run_times": {"this_property": ["r²SCAN+rVV10 single point with electric field gradients, 3 runs (12 atoms, 648 k-points, spin-polarised): 2.8 to 4.7 min each on 16 vCPUs (Intel Xeon), summing to 11 min.", "r²SCAN+rVV10 search for the lowest filling of the orbitals with electric field gradients (12 atoms, 648 k-points, spin-polarised): 21 min on 16 vCPUs (Intel Xeon).", "r²SCAN+rVV10 single point with electric field gradients on a coarser k-mesh as a check, 3 runs (12 atoms, 324 k-points, spin-polarised): 88 s to 2.8 min each on 16 vCPUs (Intel Xeon), summing to 6.8 min.", "r²SCAN+rVV10 search for the lowest filling of the orbitals with electric field gradients on a coarser k-mesh as a check (12 atoms, 324 k-points, spin-polarised): 22 min on 16 vCPUs (Intel Xeon).", "Together these used 16 vCPU-hours."]}}